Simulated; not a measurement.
{"formula": "Ca4HfN4", "space_group": "P-1", "property": "elastic stiffness", "method": {"name": "r²SCAN, from the stresses under strains of about 1% with the atoms relaxed, at 0 K", "program": "dft", "known_error": "In our tests of r²SCAN on semiconductors and insulators without moments, the bulk modulus was typically 6% from the measured one (167 crystals), and the shear modulus 4%, mostly too high (57)."}, "notes": ["The constants are the independent ones, in Voigt's notation, with x along a and y in the plane of a and b.", "The first three moduli are a polycrystal's, as Hill's means of Reuss's and Voigt's bounds, and they give the sound speeds and the Debye temperature. The hydrostatic bulk modulus is a single crystal's, in the limit of zero pressure. The minimum conductivity is Cahill's estimate of what vibrations alone would carry in the same solid fully disordered, at high temperature, and isn't the crystal's.", "An elastically stable crystal can still have unstable vibrations.", "The values leave out spin–orbit coupling.", "The remaining notes are on the crystal's structure and ground state.", "The gap in r²SCAN is typically 20 to 30% too narrow, by our tests."], "values": {"bulk_modulus_GPa": 94.8, "shear_modulus_GPa": 44.5, "young_modulus_GPa": 115, "poisson_ratio": 0.3, "elastically_stable": true, "elastic_constants_GPa": {"C11": 167, "C12": 54.2, "C13": 65.3, "C22": 178, "C23": 54.6, "C33": 167, "C44": 31.8, "C55": 41.5, "C66": 50.9, "C14": -5.5, "C15": -10.8, "C16": -4.6, "C24": -5.9, "C25": -1.3, "C26": 1.7, "C34": -8.4, "C35": 6.3, "C36": 11.1, "C45": 10.0, "C46": 2.0, "C56": -0.8}, "density_g_per_cm3": 4.34, "hydrostatic_bulk_modulus_GPa": 94.0, "bulk_modulus_bounds_GPa": [94.0, 95.6], "shear_modulus_bounds_GPa": [41.7, 47.4], "universal_anisotropy_index": 0.7, "bulk_over_shear_modulus": 2.13, "young_moduli_along_x_y_z_GPa": [129, 152, 126], "linear_compressibilities_along_x_y_z_per_TPa": [3.46, 3.53, 3.65], "longitudinal_sound_speed_km_per_s": 5.96, "transverse_sound_speed_km_per_s": 3.2, "mean_sound_speed_km_per_s": 3.57, "debye_temperature_K": 416, "minimum_lattice_thermal_conductivity_W_per_m_K": 1.0}, "structure": {"cell": {"a": 6.095, "b": 6.099, "c": 9.253, "alpha": 84.8, "beta": 70.78, "gamma": 68.45}, "sites": [["Ca", "2i", 0.0407, 0.2462, 0.4032], ["Ca", "2i", 0.2639, 0.2444, 0.9924], ["Ca", "2i", 0.3099, 0.7311, 0.8075], ["Ca", "2i", 0.4505, 0.2635, 0.5738], ["Hf", "2i", 0.1062, 0.7192, 0.2367], ["N", "2i", 0.0741, 0.4878, 0.802], ["N", "2i", 0.1848, 0.0155, 0.6159], ["N", "2i", 0.3029, 0.5141, 0.3779], ["N", "2i", 0.3061, 0.8459, 0.0477]], "relaxed_in": "r²SCAN", "starting_structure": "a calculated one from the Materials Project"}, "ground_state": {"method": "r²SCAN", "program": "dft", "energy_above_hull_meV_per_atom": 0, "magnetic_order": "none"}, "run_times": {"this_property": ["r²SCAN relaxation in a fixed cell for the elastic constants, 7 runs (18 atoms, 75 k-points): from 22 s to 35 s (both of those: 4 steps) on 16 vCPUs, summing to 3.0 min.", "r²SCAN relaxation in a fixed cell for the elastic constants, 5 runs (18 atoms, 75 k-points): from 17 s (1 step) to 94 s (4 steps) on 4 vCPUs, summing to 4.7 min.", "r²SCAN relaxation in a fixed cell for the elastic constants (18 atoms, 75 k-points, 4 steps): 4 s on one H100 GPU.", "Together these used 66 vCPU-minutes and 4 s of an H100."]}}